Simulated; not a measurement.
{"material": "amorphous SiO₂/largely crystalline HfO₂ with an oxide layer of 75% Pm and 25% Pb", "family": "dipole layers between amorphous silica and largely crystalline hafnia", "design": {"dopant": "Pm", "codopant": "Pb", "share": 25}, "added_cations_1e14_per_cm2": {"Pb": 1.81, "Pm": 5.44}, "method": "Learned potentials made this structure. NEP89 quenched the two films, and PET-MAD relaxed them, and then, with every mass set to 25 u, melted the middle of the stack at 5000 K, held it at 3200 K for 4.5 ps, cooled it to 1400 K in 9 ps and then to 100 K, and relaxed it. r²SCAN in our DFT code at 500 eV (PAW, Γ point, dipole correction) then relaxed it for up to 12 steps, towards 0.12 eV/Å. Atoms tagged 0 stayed where the potentials put them, and those tagged 2 moved as one body. The undoped stacks' and crystalline oxides' values were calculated beforehand in our DFT code, with the same PAW files. A threshold shift is the vacuum step of a blank, which is the same stack with a layer of HfO₂, less this stack's. The learned potential is poor for open 4f shells, so it melted La in place of Pm, and only the DFT relaxation tells the two apart. There Pm is trivalent, with its 4f electrons held in the core, so their levels are left out of the gap.", "check_against_measurements": "This method missed its check: for six elements, differences between mean shifts were 0.32 V off, where 0.25 was allowed and predicting no change gives 0.44. That supports a large change's direction, and not its size. The other quantities are unchecked. No measured shift was compared for Pb. No measured shift was compared for Pm.", "limits": "There is no silicon channel, gate metal or fixed charge, and the layer was put at the interface by hand. The potentials have no explicit long-range electrostatics. PET-MAD's energies favour large dipoles more than r²SCAN's do, so it probably exaggerates differences between layers. The slab's free faces can set its gap. The melt's height is fixed by an assumed volume for each oxide, which the added thickness mostly repeats.", "note": "This is one small glass. Its step scatters from glass to glass by 0.6 to 1.2 V, depending on the layer, so only the mean of many is a prediction. A state's shares are as our DFT code divides it among the atoms, and another division would give other shares.", "caution": "Some of these results are doubtful; see the notes after them.", "zero_of_the_shifts": "The blank only adds HfO₂ to HfO₂, which should shift nothing, yet its vacuum step lies 0.26 ± 0.05 V from that of the stack with no layer, for an unknown cause. So the zero of these shifts is unsure by about that much, and those from the blank were mostly more negative than the measured ones.", "threshold_shift_of_all_cells_V": {"mean": -0.621, "standard_error": 0.069, "cells": 128, "mean_from_the_stack_with_no_layer": -0.356}, "r2SCAN": {"vacuum_step_hafnia_less_silica_eV": -1.701, "slab_gap_eV": 4.072, "highest_filled_state_shares": {"Si": 0.04, "O": 0.94, "Hf": 0.0, "Pm": 0.02, "Pb": 0.01}, "lowest_empty_state_shares": {"Si": 0.0, "O": 0.44, "Hf": 0.35, "Pm": 0.04, "Pb": 0.17}, "threshold_shift_V": 0.193, "largest_force_left_eV_per_angstrom": 0.054, "dopants": {"Pb": {"effective_coordination_number": 3.07, "oxygen_bond_angstrom": 2.321, "share_of_its_oxygens_on_Si": 0.57, "share_of_its_oxygens_on_Hf": 0.43}, "Pm": {"effective_coordination_number": 5.48, "oxygen_bond_angstrom": 2.352, "share_of_its_oxygens_on_Si": 0.54, "share_of_its_oxygens_on_Hf": 0.46}}, "Si_O_Si_bridges": 42, "oxygens_on_one_Si": 12, "O_O_bonds": 0}, "structure_from_the_learned_potentials": {"cell_angstrom": [10.5, 10.5, 30.0], "elements": "Si O O O O O O Si O Si O O Si O Si Si O O O O O O O Si O Si Si Si O Si O O Si O Si O O O Si Si O O O O O O Si Si O O O O O O Si Si O O O O O Si Si O O O O Si O Si O Si O Hf Hf O Hf Hf Hf O O Hf Hf O O Hf Hf O Hf O O O O O O O Hf O Hf Hf O O O Hf O O O O O O Hf O O Hf O O O Hf O O O Hf O O O Hf O Hf O O O O O O O Hf Hf O Hf Hf O O O O O Pm O O Pb O O O Pb O Pm Pm O O Pm Pm Pm O O", "tags": "0001010101010001011001101010100111000001011010011110001100101100101111101222212122212212112121222111122122112211111112222221122111212121122121111111111111111111111", "positions_angstrom": [[4.192, 7.309, 6.466], [10.113, 2.678, 7.142], [5.676, 0.878, 5.344], [4.252, 4.816, 12.346], [7.445, 2.252, 6.85], [6.451, 0.6, 10.284], [2.158, 2.069, 6.621], [5.693, 0.396, 11.735], [2.629, 6.923, 6.238], [0.451, 2.817, 12.127], [1.363, 6.406, 8.567], [2.365, 5.723, 10.825], [7.486, 5.762, 8.8], [6.693, 7.176, 8.687], [5.198, 10.013, 6.163], [8.023, 0.37, 9.906], [8.448, 8.192, 6.6], [7.806, 5.128, 10.231], [9.224, 5.762, 12.369], [10.499, 6.681, 6.199], [5.989, 3.708, 5.476], [3.636, 3.33, 10.382], [2.54, 8.325, 10.273], [3.377, 1.341, 7.416], [4.112, 10.356, 11.568], [1.363, 6.176, 6.939], [9.711, 1.121, 14.481], [5.959, 2.256, 6.226], [5.57, 1.732, 12.584], [1.162, 3.162, 7.302], [6.44, 9.789, 7.184], [9.839, 3.519, 11.186], [1.622, 6.974, 10.073], [0.192, 0.296, 15.476], [8.837, 1.728, 7.447], [5.156, 6.067, 6.107], [8.263, 9.516, 9.003], [6.666, 4.734, 7.846], [5.213, 7.354, 9.304], [10.04, 7.144, 12.314], [4.788, 8.552, 5.56], [6.606, 9.766, 12.529], [4.786, 5.834, 9.849], [4.737, 2.256, 7.326], [8.878, 8.293, 12.571], [1.644, 3.34, 8.858], [6.424, 5.077, 6.252], [8.222, 9.764, 12.576], [8.64, 10.394, 14.04], [4.478, 9.745, 16.859], [1.396, 3.774, 12.99], [8.926, 6.031, 8.117], [8.643, 1.626, 9.054], [3.774, 10.405, 6.832], [4.323, 2.339, 15.736], [8.581, 4.527, 11.532], [4.245, 7.67, 8.064], [7.83, 5.786, 5.752], [8.788, 0.127, 11.321], [1.404, 4.589, 6.616], [3.559, 7.985, 12.706], [3.751, 8.743, 11.335], [8.938, 6.659, 6.606], [8.978, 0.225, 6.834], [10.413, 1.628, 13.107], [2.813, 1.052, 8.914], [0.225, 7.269, 10.84], [2.416, 2.36, 9.83], [1.52, 1.956, 11.122], [3.821, 4.957, 10.813], [7.558, 3.764, 12.451], [8.029, 9.513, 7.392], [4.321, 9.55, 20.934], [9.557, 1.426, 24.229], [4.31, 9.259, 23.128], [0.811, 7.82, 24.653], [6.058, 1.424, 24.23], [0.783, 2.889, 19.51], [9.557, 6.675, 24.228], [1.096, 6.723, 20.195], [2.559, 8.143, 22.836], [7.807, 9.262, 23.131], [2.559, 6.672, 24.225], [7.833, 8.263, 16.964], [0.805, 5.38, 24.595], [0.808, 4.009, 23.127], [9.599, 5.67, 20.49], [7.803, 5.382, 24.602], [2.516, 0.238, 20.516], [9.568, 1.831, 18.932], [7.81, 2.574, 24.655], [9.468, 7.003, 18.887], [6.059, 2.895, 22.84], [0.736, 9.488, 20.932], [7.81, 7.823, 24.656], [4.308, 7.82, 24.654], [7.807, 4.012, 23.13], [6.242, 1.68, 18.724], [7.872, 8.237, 19.312], [6.054, 0.39, 20.496], [7.816, 9.521, 20.994], [2.559, 2.892, 22.835], [4.306, 2.571, 24.654], [7.486, 6.122, 16.916], [7.804, 0.133, 24.604], [9.546, 0.173, 22.644], [5.86, 1.815, 15.637], [2.08, 1.444, 18.834], [0.811, 2.571, 24.653], [2.554, 0.168, 22.643], [2.636, 5.447, 20.596], [7.808, 6.8, 20.804], [4.338, 4.201, 21.024], [4.359, 2.972, 19.134], [2.54, 4.102, 19.093], [0.99, 8.41, 17.095], [0.549, 7.302, 13.558], [0.809, 9.259, 23.127], [9.557, 8.147, 22.84], [6.054, 0.172, 22.644], [0.805, 0.13, 24.597], [4.308, 4.01, 23.127], [2.555, 5.418, 22.642], [7.896, 4.05, 17.264], [4.253, 1.496, 20.464], [6.059, 6.672, 24.229], [6.052, 5.421, 22.642], [6.07, 5.626, 20.49], [3.239, 1.334, 15.043], [6.247, 5.818, 15.559], [4.309, 0.129, 24.599], [0.805, 4.298, 21.059], [6.06, 8.145, 22.84], [7.762, 1.569, 20.734], [9.546, 5.422, 22.643], [7.829, 3.058, 19.158], [9.483, 0.455, 20.555], [9.558, 2.896, 22.84], [2.559, 1.423, 24.227], [0.59, 8.364, 19.075], [4.308, 5.378, 24.598], [9.759, 4.294, 19.062], [7.858, 4.283, 20.856], [5.962, 4.196, 19.068], [5.133, 8.372, 10.509], [9.883, 8.242, 15.482], [9.214, 6.02, 15.856], [6.278, 9.542, 18.963], [9.992, 3.978, 16.403], [4.31, 3.657, 14.808], [8.863, 2.317, 15.164], [4.239, 6.616, 20.268], [2.858, 6.169, 13.716], [2.428, 9.354, 19.006], [4.406, 8.216, 18.558], [3.428, 2.469, 12.923], [6.448, 6.773, 18.689], [3.892, 2.498, 17.265], [6.73, 3.757, 14.456], [6.595, 0.029, 16.784], [2.232, 0.17, 16.791], [9.459, 9.602, 18.987], [0.747, 1.545, 20.967]]}, "structure_after_r2SCAN": {"cell_angstrom": [10.5, 10.5, 30.0], "elements": "Si O O O O O O Si O Si O O Si O Si Si O O O O O O O Si O Si Si Si O Si O O Si O Si O O O Si Si O O O O O O Si Si O O O O O O Si Si O O O O O Si Si O O O O Si O Si O Si O Hf Hf O Hf Hf Hf O O Hf Hf O O Hf Hf O Hf O O O O O O O Hf O Hf Hf O O O Hf O O O O O O Hf O O Hf O O O Hf O O O Hf O O O Hf O Hf O O O O O O O Hf Hf O Hf Hf O O O O O Pm O O Pb O O O Pb O Pm Pm O O Pm Pm Pm O O", "tags": "0001010101010001011001101010100111000001011010011110001100101100101111101222212122212212112121222111122122112211111112222221122111212121122121111111111111111111111", "positions_angstrom": [[4.192, 7.309, 6.466], [10.113, 2.678, 7.142], [5.676, 0.878, 5.344], [4.185, 4.813, 12.372], [7.445, 2.252, 6.85], [6.46, 0.607, 10.291], [2.158, 2.069, 6.621], [5.697, 0.436, 11.742], [2.629, 6.923, 6.238], [0.487, 2.765, 12.141], [1.363, 6.406, 8.567], [2.349, 5.745, 10.838], [7.486, 5.762, 8.8], [6.693, 7.176, 8.687], [5.198, 10.013, 6.163], [8.026, 0.37, 9.905], [8.448, 8.192, 6.6], [7.836, 5.108, 10.222], [9.31, 5.719, 12.326], [10.499, 6.681, 6.199], [5.989, 3.708, 5.476], [3.646, 3.35, 10.383], [2.555, 8.334, 10.267], [3.377, 1.341, 7.416], [4.13, 10.38, 11.554], [1.363, 6.176, 6.939], [9.811, 1.017, 14.44], [5.959, 2.256, 6.226], [5.574, 1.789, 12.564], [1.162, 3.162, 7.302], [6.44, 9.789, 7.184], [9.901, 3.477, 11.178], [1.622, 6.995, 10.064], [0.312, 0.198, 15.418], [8.837, 1.728, 7.447], [5.156, 6.067, 6.107], [8.263, 9.516, 9.003], [6.666, 4.734, 7.846], [5.213, 7.354, 9.304], [10.019, 7.15, 12.252], [4.788, 8.552, 5.56], [6.608, 9.824, 12.57], [4.779, 5.845, 9.873], [4.737, 2.256, 7.326], [8.79, 8.226, 12.486], [1.644, 3.34, 8.858], [6.424, 5.077, 6.252], [8.222, 9.73, 12.555], [8.739, 10.266, 14.035], [4.535, 9.38, 16.7], [1.396, 3.702, 13.066], [8.926, 6.031, 8.117], [8.643, 1.626, 9.054], [3.774, 10.405, 6.832], [4.444, 2.012, 15.56], [8.632, 4.489, 11.511], [4.245, 7.67, 8.064], [7.83, 5.786, 5.752], [8.792, 0.112, 11.32], [1.404, 4.589, 6.616], [3.56, 8.02, 12.7], [3.763, 8.772, 11.322], [8.938, 6.659, 6.606], [8.978, 0.225, 6.834], [10.464, 1.509, 13.043], [2.813, 1.052, 8.914], [0.212, 7.317, 10.79], [2.438, 2.368, 9.827], [1.601, 1.954, 11.148], [3.803, 4.974, 10.824], [7.63, 3.71, 12.431], [8.029, 9.513, 7.392], [4.49, 9.299, 20.71], [9.718, 1.176, 24.004], [4.471, 9.009, 22.903], [0.972, 7.57, 24.427], [6.219, 1.174, 24.004], [0.929, 2.629, 19.27], [9.718, 6.425, 24.003], [1.274, 6.461, 19.929], [2.72, 7.892, 22.61], [7.968, 9.012, 22.906], [2.72, 6.422, 24.0], [7.945, 8.15, 16.742], [0.966, 5.129, 24.369], [0.97, 3.758, 22.901], [9.772, 5.433, 20.248], [7.964, 5.132, 24.376], [2.63, 0.006, 20.282], [9.694, 1.61, 18.739], [7.97, 2.324, 24.43], [9.618, 6.79, 18.682], [6.22, 2.644, 22.615], [0.891, 9.246, 20.716], [7.971, 7.573, 24.43], [4.469, 7.57, 24.429], [7.968, 3.762, 22.904], [6.406, 1.475, 18.513], [8.03, 8.026, 19.106], [6.233, 0.212, 20.298], [7.973, 9.301, 20.785], [2.72, 2.642, 22.609], [4.467, 2.321, 24.428], [7.627, 5.978, 16.658], [7.965, -0.118, 24.379], [9.708, -0.078, 22.419], [5.98, 1.485, 15.462], [2.106, 1.109, 18.574], [0.972, 2.32, 24.428], [2.715, -0.082, 22.418], [2.785, 5.164, 20.362], [7.957, 6.574, 20.58], [4.503, 3.938, 20.8], [4.556, 2.721, 18.899], [2.707, 3.794, 18.872], [1.094, 8.296, 16.868], [0.535, 7.388, 13.481], [0.97, 9.008, 22.902], [9.718, 7.896, 22.615], [6.215, -0.079, 22.418], [0.966, -0.121, 24.371], [4.469, 3.759, 22.902], [2.716, 5.168, 22.417], [8.06, 3.951, 17.068], [4.381, 1.243, 20.212], [6.22, 6.422, 24.003], [6.214, 5.171, 22.417], [6.229, 5.397, 20.251], [3.325, 1.1, 14.81], [6.505, 5.56, 15.248], [4.47, -0.121, 24.374], [0.961, 4.046, 20.832], [6.22, 7.895, 22.615], [7.918, 1.362, 20.538], [9.707, 5.172, 22.418], [7.992, 2.857, 18.895], [9.633, 0.232, 20.339], [9.719, 2.646, 22.615], [2.72, 1.172, 24.001], [0.748, 8.133, 18.843], [4.469, 5.128, 24.373], [9.955, 4.077, 18.81], [8.024, 4.058, 20.599], [6.11, 3.991, 18.822], [5.142, 8.376, 10.51], [9.954, 8.239, 15.36], [9.423, 6.0, 15.736], [6.453, 9.371, 18.778], [10.197, 3.956, 16.167], [4.457, 3.428, 14.783], [8.96, 2.236, 15.073], [4.376, 6.342, 20.038], [2.845, 6.226, 13.696], [2.582, 9.097, 18.803], [4.591, 8.106, 18.618], [3.465, 2.559, 12.885], [6.562, 6.605, 18.466], [4.006, 2.054, 17.108], [6.827, 3.443, 14.399], [6.563, -0.333, 16.592], [2.4, -0.114, 16.596], [9.625, 9.379, 18.795], [0.913, 1.32, 20.766]]}, "notes_on_the_results": {"known_limit": "Where our DFT code holds a lanthanide's 4f shell in the core, it uses pslibrary's PAW files with an added f projector. That projector was set by agreement with VASP, so a repeat in VASP isn't wholly independent. "}, "run_times": ["melt and quench of 2 cells with the learned potential PET-MAD, 64 runs (163 atoms): 2,333 to 4,987 s each on 4 vCPUs (AMD EPYC, Intel Xeon).", "r²SCAN relaxation in our DFT code, 128 runs (163 atoms): 156 to 1,598 s each on 16 vCPUs (AMD EPYC, Intel Xeon).", "HSE06 single point in our DFT code, 4 runs (163 atoms): 1,265 to 1,348 s each on 16 vCPUs (AMD EPYC, Intel Xeon)."]}